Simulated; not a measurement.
{"formula": "CaNi9Sn2", "space_group": "P4/mbm", "property": "magnetic ground state among collinear orders", "method": {"name": "r²SCAN", "program": "dft", "known_error": "On metals of V to Ni other than oxides and halides in our tests, it told rightly whether a magnet has a net moment or is an antiferromagnet in 82 of 96, made strong magnets' net moments 14% too large on average, and gave moments to 13 of 22 that have no magnetic order. Its competing phases and elements may have used any of our builds. Put on one zero, their energies agreed within 0.13 meV per atom in nine of ten, but about one magnetic run in fifty ended in another state."}, "notes": ["The moments are spins alone, and a site's is that within a sphere whose radius is about 0.4 of its atom's shortest bond.", "A label such as Ni1 counts that element's sites, in the structure's order.", "The values with spin–orbit coupling rest on a further run, with no atom moved and the spins started along c. All the others leave it out.", "Plain r²SCAN's moments in the antiferromagnetic metals that we tested were about right where the measured ones are large, but 1 to 2 μB too high where those are about 2 μB or less. Plain r²SCAN also gives moments, small or large, to many metals that have no magnetic order."], "caution": "Some of these results are doubtful; see the notes after them.", "values": {"magnetic_order": "antiferromagnetic", "kind_of_order_is_decided_in_this_method": true, "net_moment_μB_per_formula_unit": 0.0, "site_moments_μB": {"Ni1": [0.56, -0.56], "Ni2": [0.72, -0.72], "Ni3": [0.46, -0.46]}, "with_spin_orbit": {"sizes_of_spin_moments_μB": {"Ni": {"from": 0.45, "to": 0.71}}}, "without_it_on_the_same_k_points": {"sizes_of_spin_moments_μB": {"Ni": {"from": 0.45, "to": 0.71}}}, "list_of_orders": [{"order": "the ground state's order (spins opposed in none of the Ni3–Ni3 pairs at 2.45 Å, all at 2.47 Å, none of the Ni2–Ni2 pairs at 2.50 Å and none at 2.58 Å)", "energy_meV_per_magnetic_atom": -11.7}, {"order": "parallel spins", "energy_meV_per_magnetic_atom": 0}, {"order": "spins opposed in none of the Ni3–Ni3 pairs at 2.45 Å, all at 2.47 Å, half of the Ni2–Ni2 pairs at 2.50 Å and none at 2.58 Å (0.5 μB on only 7/9 of the Ni)", "energy_meV_per_magnetic_atom": 10.0}]}, "structure": {"cell": {"a": 8.111, "c": 4.914}, "sites": [["Ca", "2a", 0, 0, 0], ["Ni", "2c", 0, 0.5, 0.5], ["Ni", "8j", 0.0673, 0.2074, 0.5], ["Ni", "8k", 0.1732, 0.6732, 0.2512], ["Sn", "4g", 0.3714, 0.8714, 0]], "relaxed_in": "r²SCAN", "starting_structure": "a calculated one from the Alexandria database"}, "ground_state": {"method": "r²SCAN", "program": "dft", "energy_above_hull_meV_per_atom": 53}, "notes_on_the_results": {"notes": ["By their coarse meshes of k-points, the list's energies can be several meV off.", "Spins are parallel out to 2.45 Å, and opposed in all of the Ni3–Ni3 pairs at 2.47 Å and in none of the Ni2–Ni3 pairs at 2.50 Å. The spins form (001) layers 1.2 to 2.5 Å apart, three up and three down.", "This is the lowest state found from 23 collinear starts. The list's distances and energies, per Ni, are from rougher runs with fewer k-points, on the structure relaxed from parallel spins. With the full k-points, and relaxed only where that promised a gain, this state lies 12.0 meV per Ni below parallel spins. Relaxing this order promised next to no gain, so its structure is the one to which the parallel start relaxed. The list leaves out further states, from +22 up."]}}